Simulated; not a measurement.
{"property": "XPS core-level shifts at a defect", "host": "bixbyite In₂O₃", "formula": "In2O3", "space_group": "Ia-3", "defect": "Mo on a site of In next to Zn on a site of In", "symbol": "Mo_In–Zn_In(+2)", "charge": 2, "series": ["Core-level shifts of Zn in bixbyite In₂O₃", "Core-level shifts of Mo in bixbyite In₂O₃", "Core-level shifts of the host's atoms around a guest on a site of In next to Zn on a site of In in bixbyite In₂O₃"], "method": "Every value is calculated by DFT, and not measured, in the plane-wave PAW program VASP 6.6.1. The cell has 160 sites, on a lattice from r²SCAN in our DFT code, with one mean-value k-point, a cutoff of 410 eV, a finer grid for the density than usual and the PAW files In_d, Mo_sv, O and Zn. The start is the lowest state of this charge in an earlier search of many sites, shapes and spins, in r²SCAN and HSE06. Its relaxation is in the meta-GGA r²SCAN, as a closed shell. That state's bonds, charges and core levels are used to choose at most three atoms, within 5.5 Å of the defect. On that structure, r²SCAN, the screened hybrid HSE06 and the GGA PBEsol give each one's binding energy as the difference of two total energies (ΔSCF), without and with a whole core hole. Its electron leaves the cell, the valence electrons relax, and the atoms and the other core electrons are held. The hole has no spin, and there is no spin–orbit coupling. Such an energy holds a constant of the PAW file, so only its shift is given, from a reference in the same supercell. Our own code aligns each cell with the perfect one by its far atoms' core levels, and takes out the potential of a charged defect's images, as Kumagai and Oba's point charges (Phys. Rev. B 89, 195205) in the crystal's calculated static permittivity. Bader charges are from critic2, with the smooth valence density summed in the whole density's basins, so they can differ from all-electron ones. The warm-ups start from neutral atoms' density, which in a charged cell draws a harmless warning from VASP's mixer (BRMIX).", "definitions": "A positive shift is to a higher binding energy. It's that between two peaks of one sample, with one Fermi level, in the limit of few defects. A defect that moves the Fermi level also moves all the peaks together, which isn't counted. A charged defect's own potential is counted, with no screening by free carriers or by a nearby defect of the other sign. The initial-state part is from the Kohn–Sham core level in the ground state, and the screening part is the rest, which is negative where the electrons screen the hole better than at the reference. The final state is the one that an SCF with a closed shell reached, and there are no satellites, widths or intensities. Few atoms lie beside a dilute defect, so a shift doesn't show that its peak could be seen. A small v is a vacancy.", "lab_check": "This method missed its lab check, whose mark was a mean miss of 25%. On 36 shifts of a host's atom with one or two known bonds changed, r²SCAN's mean miss was 0.63 eV, or 56% of the measured shifts' mean size (59% in HSE06 and 52% in PBEsol). Of the 34 that were measured at 0.3 eV or more, it gave 33 the right sign and 1 almost no shift, but it gave the smaller shift of Si–H in silicon the wrong sign. All are lines of O, C, Si, Ge or As, so no metal's line was checked, and none was measured at a lone defect in a bulk crystal. They are of the same bond at a surface, at an interface or in a film, where its strain, screening and charge differ. Our shift was too large in 13 of the 14 where our defect was charged (mostly O–H), and too small in 15 of the 22 where it was neutral. On 6 shifts between two forms of a guest, mostly in heavily doped or implanted samples, r²SCAN's mean miss was 2.55 eV (89%), with every sign right. Most of that miss is from two shifts in SiO₂ between forms of opposite charge, which it made about 2.5 times too large.", "known_error": "In our tests in r²SCAN, a cell about twice as large moved 35 shifts at 16 charged defects by a mean 0.02 eV (1.5% of their mean size) and at most 0.08, and 12 shifts at 6 neutral ones by a mean 0.04 eV (6%) and at most 0.15, at a deep defect in silicon. A cutoff of 600 eV with harder PAW files for the light elements moved 20 shifts by a mean 0.01 eV (0.7%). Like atoms' core levels in the perfect cells differ by up to 0.04 eV, and mostly by under 0.01, so a shift of under 0.1 eV means little. Searching 61 defects again, with three times the random moves, found a lower state at 7 of their 183 stable charges (4%).", "notes": ["In our test on one pair of gas molecules, the frozen core of this PAW file for Mo made the Mo 3d shift 7% larger than all-electron ΔSCF's in PySCF."], "lines": [{"line": "Zn 2p", "atom": "Zn1", "which": "the defect's own Zn", "neighbours_in_r²SCAN": "4 O at 1.96 to 2.14 Å", "Bader_charge_in_r²SCAN_e": 1.33, "against": "the line of Zn_In(-1) in the same crystal", "shift_eV": {"r²SCAN": 1.35, "HSE06": 1.39, "PBEsol": 1.34}, "agreement_between_methods": "The three methods agree on the sign. They span 0.05 eV, or 4% of their mean size.", "parts_in_r²SCAN_eV": {"initial_state": 1.56, "screening": -0.21}, "alignment_and_images_included_in_r²SCAN_eV": 0.83, "reference_sites_in_r²SCAN": [{"neighbours": "6 O at 2.16 to 2.17 Å", "Bader_charge_e": 1.36}]}, {"line": "Mo 3d", "atom": "Mo2", "which": "the defect's own Mo", "neighbours_in_r²SCAN": "6 O at 1.81 to 2.18 Å", "Bader_charge_in_r²SCAN_e": 2.8, "against": "the line of Mo_In(+3) in the same crystal", "note": "With the hole in the reference the lowest empty level lies only 0.15 eV in r²SCAN and 0.17 eV in PBEsol above the highest filled one, at this k-point, and the far atoms feel only part of the charge that they do of a hole in the perfect crystal (71% in r²SCAN and 73% in PBEsol). So some charge may have fallen towards that hole, or another final state may lie close by, and this shift is less sure.", "shift_eV": {"r²SCAN": -0.48, "HSE06": -0.51, "PBEsol": -0.46}, "agreement_between_methods": "The three methods agree on the sign. They span 0.05 eV, or 10% of their mean size.", "parts_in_r²SCAN_eV": {"initial_state": -0.49, "screening": 0.01}, "alignment_and_images_included_in_r²SCAN_eV": -0.4, "reference_sites_in_r²SCAN": [{"neighbours": "6 O at 1.85 to 2.17 Å", "Bader_charge_e": 2.79}]}, {"line": "O 1s", "atom": "O3", "which": "the O whose bonds the defect changes most, or one of several such, which is on or near a site of its own, 1.8 Å from the nearest part of the defect", "neighbours_in_r²SCAN": "1 Mo at 1.81 Å and 2 In at 2.38 Å", "Bader_charge_in_r²SCAN_e": -1.07, "against": "the line of O in the perfect crystal", "shift_eV": {"r²SCAN": 1.55, "HSE06": 1.65, "PBEsol": 1.41}, "agreement_between_methods": "The three methods agree on the sign. They span 0.24 eV, or 16% of their mean size.", "parts_in_r²SCAN_eV": {"initial_state": 1.93, "screening": -0.38}, "alignment_and_images_included_in_r²SCAN_eV": 0.45, "reference_sites_in_r²SCAN": [{"neighbours": "4 In at 2.13 to 2.23 Å", "Bader_charge_e": -1.29}]}], "structure_in_r²SCAN": {"shape": "One Zn lies 0.39 Å from a 6-fold site of In, with 4 O at 1.96 to 2.14 Å. One Mo lies on a 6-fold site of In, with 6 O at 1.81 to 2.18 Å. Those two atoms are 3.70 Å apart. The site of In that holds Zn is of kind 2 of 2, which has 6 O at 2.13 to 2.23 Å in the perfect crystal. The site of In that holds Mo is of kind 2 of 2, which has 6 O at 2.13 to 2.23 Å in the perfect crystal.", "largest_force_eV_per_Å": 0.03, "triplet_above_the_closed_shell_at_this_structure_and_k_point_eV": 2.19, "nearest_and_most_shifted_atoms": {"columns": "atom, x, y and z (Å from the defect's middle), Bader charge (e), and initial-state shift (eV; In 3d, Mo 3d, O 1s and Zn 2p) from its own site in the perfect crystal, or for one of the defect's own atoms from its reference", "rows": ["Zn1 0.221 1.183 -1.407 +1.33 +1.56", "Mo2 -0.221 -1.183 1.408 +2.80 -0.49", "O3 1.171 -0.415 0.547 -1.07 +1.93", "O4 -0.753 -2.421 0.106 -1.14 +1.73", "O5 -0.775 -0.069 2.854 -1.17 +1.54", "O6 1.132 -2.096 2.487 -1.21 +1.27", "O7 -1.008 2.544 -2.096 -1.28 +0.33", "O8 -1.547 -0.053 0.485 -1.19 +1.03", "O9 1.205 2.383 -0.151 -1.26 +0.60", "O10 1.668 0.198 -2.399 -1.27 +0.61", "O11 -1.070 -0.202 -2.407 -1.26 +0.58", "O12 -1.437 -2.572 2.573 -1.26 +0.93", "In13 -2.426 1.332 -3.288 +1.94 +0.41", "In14 0.407 -1.203 -3.608 +1.94 +0.50", "In15 -2.468 -1.163 -1.121 +1.94 +0.85", "In16 -2.499 1.335 1.770 +1.94 +0.80", "In17 -2.479 -1.260 3.993 +1.94 +0.83"]}, "references": {"Mo_In(+3)": "One Mo lies on a 6-fold site of In, with 6 O at 1.85 to 2.17 Å. The site of In that holds Mo is of kind 2 of 2, which has 6 O at 2.13 to 2.23 Å in the perfect crystal.", "Zn_In(-1)": "One Zn lies on a 6-fold site of In, with 6 O at 2.16 to 2.17 Å. The site of In that holds Zn is of kind 1 of 2, which has 6 O at 2.18 Å in the perfect crystal."}, "primitive_cell_Å": ["5.0785 5.0785 5.0785", "5.0785 -5.0785 -5.0785", "-5.0785 5.0785 -5.0785"], "supercell_matrix": [[-1, 1, 0], [-1, -1, -2], [-1, -2, -1]], "nearest_image_Å": 14.4}, "run_times": ["r²SCAN relaxation in VASP, with core levels and a triplet's single point, 3 runs (160 atoms): 1,009 to 2,936 s each on 16 vCPUs (AMD EPYC, Intel Xeon).", "r²SCAN relaxation of the perfect cell in VASP, with core levels (160 atoms): 517 s on 16 vCPUs (AMD EPYC).", "r²SCAN single point in VASP, and its Bader charges in critic2, 4 runs (160 atoms): 517 to 1,088 s each on 16 vCPUs (Intel Xeon).", "r²SCAN single points without a core hole and with each, in VASP, from a semilocal warm-up, 4 runs (160 atoms): 1,301 to 2,025 s each on 16 vCPUs (AMD EPYC, Intel Xeon).", "HSE06 single point without a core hole, in VASP, from a semilocal warm-up, 4 runs (160 atoms): 1,537 to 2,951 s each on 16 vCPUs (AMD EPYC, Intel Xeon).", "HSE06 single point with a core hole, in VASP, from a semilocal warm-up, 6 runs (160 atoms): 1,771 to 3,200 s each on 16 vCPUs (AMD EPYC, Intel Xeon).", "PBEsol single points without a core hole and with each, in VASP, from a semilocal warm-up, 4 runs (160 atoms): 456 to 1,906 s each on 16 vCPUs (AMD EPYC, Intel Xeon).", "PBEsol single point without a core hole, in VASP, from a semilocal warm-up (160 atoms): 293 s on 16 vCPUs (Intel Xeon)."]}